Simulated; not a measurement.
{"series": "CH3N(CH3)CH2CH* → CH3N(CH3)CHCH* + H*, on the clean faces of conductors", "what_changes": "the face", "about": "These values are gathered from the members' own records, and the series may have further members that aren't given here. A pair of members is compared in the methods that have both. The methods disagree on it if two put it in opposite orders, each by more than any stated margin, and it's otherwise too close to tell if one is within that margin. Signs are counted likewise. A percentage is null where the mean size is within the margin. Agreement between methods doesn't show that they're right.", "quantities": [{"quantity": "the reaction's energy, in eV", "methods_and_checks": ["Plane-wave PAW DFT. rev-vdW-DF2 made the structures and vibrations, from starts that learned potentials proposed, and r²SCAN+rVV10, optB88-vdW and RPBE are single points on those structures. optB88-vdW is close kin to rev-vdW-DF2, so their agreement shows little, and RPBE has no dispersion, so it binds large fragments too weakly. A star marks what is adsorbed. Each fragment is alone in its cell on a clean face, where a film that grows is crowded and rough. Energies are electronic, with no zero-point energy unless they say so. Against 9 binding energies of H, O and small molecules on Ru, Rh and Ir, derived from measurements, the mean absolute error was 0.33 eV (29% of the mean size) in rev-vdW-DF2, 0.49 (43%) in r²SCAN+rVV10, 0.33 (29%) in optB88-vdW and 0.29 (25%) in RPBE. In rev-vdW-DF2, all of them were too strong. RPBE's error is mostly that of NH₃ and two alkanes, which it binds too weakly or not at all. In rev-vdW-DF2, 7 differences between them of over 0.2 eV (0.61 on average) were 25% off, and 100% had the right sign. So rev-vdW-DF2 missed our pass mark (0.2 eV and 25%, with differences under 50% off and 85% right in sign). Trends between faces are barely tested. No measured case had a halogen, a precursor or a large ligand, or was on Mo or a compound."], "members": [{"member": "CoSi₂(110)", "rev-vdW-DF2": 0.2, "r²SCAN+rVV10": 0.12, "optB88-vdW": 0.25, "RPBE": -0.01}, {"member": "NiAl(100)", "rev-vdW-DF2": -0.37, "r²SCAN+rVV10": -0.38, "optB88-vdW": -0.42, "RPBE": -0.29}], "agreement": {"margin": 0.05, "all methods but RPBE": {"on_each_member's_sign": {"agree": 2, "disagree": 0}, "on_each_pair's_order": {"agree": 1, "disagree": 0}}, "all methods": {"on_each_member's_sign": {"agree": 1, "disagree": 0, "too_close_to_tell": 1}, "on_each_pair's_order": {"agree": 1, "disagree": 0}}, "r²SCAN+rVV10 against rev-vdW-DF2": {"on_each_member's_sign": {"agree": 2, "disagree": 0}, "on_each_pair's_order": {"agree": 1, "disagree": 0}, "mean_difference": -0.045, "mean_absolute_difference_as_percent_of_the_mean_size": 15.8, "mean_absolute_difference_in_changes_between_members_as_percent_of_their_mean_size": 12.3}, "optB88-vdW against rev-vdW-DF2": {"on_each_member's_sign": {"agree": 2, "disagree": 0}, "on_each_pair's_order": {"agree": 1, "disagree": 0}, "mean_difference": 0.0, "mean_absolute_difference_as_percent_of_the_mean_size": 17.5, "mean_absolute_difference_in_changes_between_members_as_percent_of_their_mean_size": 17.5}, "RPBE against rev-vdW-DF2": {"on_each_member's_sign": {"agree": 1, "disagree": 0, "too_close_to_tell": 1}, "on_each_pair's_order": {"agree": 1, "disagree": 0}, "mean_difference": -0.065, "mean_absolute_difference_as_percent_of_the_mean_size": 50.9, "mean_absolute_difference_in_changes_between_members_as_percent_of_their_mean_size": 50.9}}}, {"quantity": "the barrier, as the rise from the reactants to the highest of them, the top and the products, in eV", "methods_and_checks": ["Plane-wave PAW DFT. rev-vdW-DF2 made the structures and vibrations, from starts that learned potentials proposed, and r²SCAN+rVV10, optB88-vdW and RPBE are single points on those structures. optB88-vdW is close kin to rev-vdW-DF2, so their agreement shows little, and RPBE has no dispersion, so it binds large fragments too weakly. A star marks what is adsorbed. Each fragment is alone in its cell on a clean face, where a film that grows is crowded and rough. Energies are electronic, with no zero-point energy unless they say so. Against 15 barriers of small molecules on Ru, Rh, Ir and NiAl, derived from measurements (three are those of functionals that match molecular beams, one of them RPBE), the mean absolute error was 0.41 eV (46% of the mean size) in rev-vdW-DF2, 0.50 (55%) in r²SCAN+rVV10, 0.35 (39%) in optB88-vdW and 0.16 (18%) in RPBE. On average rev-vdW-DF2 put the 7 from the gas 0.56 eV (77%) too low, the 5 splittings on the surface 0.29 eV (31%) too low and the 3 recombinations 0.28 eV (22%) too high. In rev-vdW-DF2, 29 differences between them of over 0.2 eV (0.87 on average) were 58% off, and 86% had the right sign. So rev-vdW-DF2 missed our pass mark (0.2 eV and 25%, with differences under 50% off and 85% right in sign). RPBE met it. Trends between faces are barely tested. No measured case had a halogen, a precursor or a large ligand, or was on Mo or a silicide."], "members": [{"member": "CoSi₂(110)", "rev-vdW-DF2": 0.75, "r²SCAN+rVV10": 0.62, "optB88-vdW": 0.88, "RPBE": 0.88}, {"member": "NiAl(100)", "rev-vdW-DF2": 0.88, "r²SCAN+rVV10": 0.91, "optB88-vdW": 0.88, "RPBE": 0.96}], "agreement": {"margin": 0.05, "all methods but RPBE": {"on_each_member's_sign": {"agree": 2, "disagree": 0}, "on_each_pair's_order": {"agree": 0, "disagree": 0, "too_close_to_tell": 1}}, "all methods": {"on_each_member's_sign": {"agree": 2, "disagree": 0}, "on_each_pair's_order": {"agree": 0, "disagree": 0, "too_close_to_tell": 1}}, "r²SCAN+rVV10 against rev-vdW-DF2": {"on_each_member's_sign": {"agree": 2, "disagree": 0}, "on_each_pair's_order": {"agree": 1, "disagree": 0}, "mean_difference": -0.05, "mean_absolute_difference_as_percent_of_the_mean_size": 9.8, "mean_absolute_difference_in_changes_between_members_as_percent_of_their_mean_size": 123.1}, "optB88-vdW against rev-vdW-DF2": {"on_each_member's_sign": {"agree": 2, "disagree": 0}, "on_each_pair's_order": {"agree": 0, "disagree": 0, "too_close_to_tell": 1}, "mean_difference": 0.065, "mean_absolute_difference_as_percent_of_the_mean_size": 8.0, "mean_absolute_difference_in_changes_between_members_as_percent_of_their_mean_size": 100.0}, "RPBE against rev-vdW-DF2": {"on_each_member's_sign": {"agree": 2, "disagree": 0}, "on_each_pair's_order": {"agree": 1, "disagree": 0}, "mean_difference": 0.105, "mean_absolute_difference_as_percent_of_the_mean_size": 12.9, "mean_absolute_difference_in_changes_between_members_as_percent_of_their_mean_size": 38.5}}}]}